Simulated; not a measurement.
{"formula": "Bi2Cu5B4O14", "space_group": "P-1", "property": "relaxed structure and formation energy", "method": {"name": "r²SCAN+U (U = 3 eV on Cu)", "program": "dft", "known_error": "On oxides, oxysalts and halides of mono- and divalent Cu in our tests, each left out of the fit of its elements' energies, it missed measured formation enthalpies by 0.02 eV per atom on average. Its competing phases and elements may have used any of our builds. Put on one zero, their energies agreed within 0.13 meV per atom in nine of ten, but about one magnetic run in fifty ended in another state."}, "notes": ["A learned potential took the relaxation's first steps, and DFT finished it. No distortion of lower symmetry was looked for, except any that an order of spins or orbitals brings, so the crystal may be unstable against one.", "The values with spin–orbit coupling rest on a further run, with no atom moved and the spins started along c. All the others leave it out. In our tests on four compounds of Pb, formation energies lay 0.12 eV per atom below measured enthalpies on average without the coupling, and 0.03 below with it.", "The hull is built from a list of measured and predicted phases of these elements, in the same method. Most of those were relaxed by a learned potential and then loosely by DFT, which in a few left the potential's cell as it was.", "The energies of the metals with a U, and of O₂, F₂ and Cl₂, each have a shift that is fitted to measured formation enthalpies.", "A label such as Cu1 counts that element's sites, in the structure's order.", "Our list of phases has no other structure of this formula, so none was compared.", "In our tests on ten oxides and oxychlorides of divalent Cu, the gap in r²SCAN with a U missed measured ones by 0.4 eV on average, and was from 1.0 too narrow to 0.4 too wide.", "r²SCAN+U can choose the wrong magnetic order, or give one to a crystal that really has none.", "Where Cu is beyond divalent, the gap and the moments can be false: r²SCAN with a U gave both to LaCuO₃, whose films are paramagnetic metals (Wang et al., arXiv:2504.07369, 2025)."], "caution": "Some of these results are doubtful; see the notes after them.", "structure": {"cell": {"a": 3.502, "b": 9.113, "c": 10.142, "alpha": 68.22, "beta": 82.26, "gamma": 83.56}, "sites": [["Bi", "2i", 0.0105, 0.3553, 0.3264], ["Cu", "1a", 0, 0, 0], ["Cu", "1e", 0.5, 0.5, 0], ["Cu", "1f", 0.5, 0, 0.5], ["Cu", "2i", 0.4533, 0.8226, 0.8483], ["B", "2i", 0.0154, 0.8672, 0.3084], ["B", "2i", 0.3697, 0.7061, 0.1683], ["O", "2i", 0.0618, 0.1265, 0.5591], ["O", "2i", 0.0968, 0.0102, 0.8086], ["O", "2i", 0.1381, 0.3432, 0.1176], ["O", "2i", 0.2158, 0.7306, 0.2934], ["O", "2i", 0.3947, 0.8286, 0.0405], ["O", "2i", 0.446, 0.8029, 0.6652], ["O", "2i", 0.4905, 0.5543, 0.1776]], "relaxed_in": "r²SCAN+U (U = 3 eV on Cu)", "before_relaxation": {"source": "a calculated one from the Materials Project", "space_group": "P-1", "cell": {"a": 3.621, "b": 9.263, "c": 10.239, "alpha": 67.35, "beta": 81.69, "gamma": 82.53}, "sites": [["Bi", "2i", 0.0176, 0.3552, 0.3276], ["Cu", "1a", 0, 0, 0], ["Cu", "1e", 0.5, 0.5, 0], ["Cu", "1f", 0.5, 0, 0.5], ["Cu", "2i", 0.4409, 0.8202, 0.8472], ["B", "2i", 0.0035, 0.8632, 0.3095], ["B", "2i", 0.3583, 0.7033, 0.171], ["O", "2i", 0.0811, 0.1325, 0.5574], ["O", "2i", 0.1076, 0.0138, 0.8082], ["O", "2i", 0.1568, 0.3437, 0.1166], ["O", "2i", 0.2066, 0.7276, 0.296], ["O", "2i", 0.3742, 0.8246, 0.0413], ["O", "2i", 0.4348, 0.8023, 0.6646], ["O", "2i", 0.4855, 0.5515, 0.183]]}}, "values": {"formation_energy_eV_per_atom": -1.688, "energy_above_hull_meV_per_atom": 13, "band_gap_eV": 2.17, "gap_is_direct": false, "least_direct_gap_eV": 2.21, "density_g_per_cm3": 5.6, "volume_Å3_per_atom": 11.89, "magnetic_order": "ferrimagnetic", "kind_of_order_is_decided_in_this_method": false, "net_moment_μB_per_formula_unit": 1.0, "formation_energy_with_spin_orbit_eV_per_atom": -1.654, "band_gap_with_spin_orbit_eV": 2.11, "dimensions_of_bonding": 3, "is_polar": false, "nearest_neighbours_Å": {"B–O": 1.36, "Cu–O": 1.89, "Bi–O": 2.15}, "neighbours": {"Bi": "6 O at 2.15 to 2.62 Å", "Cu1 and Cu3": "6 O (4 at 1.89 to 1.98 and 2 at 2.63 to 2.67 Å) [more O from 3.20 Å]", "Cu2": "6 O (2 at 1.95, 2 at 2.03 and 2 at 2.68 Å) and 2 Cu at 2.76 Å [2 more O at 3.15 Å]", "Cu4": "5 O (2 at 1.93, 2 at 1.95 and 1 at 2.61 Å) and 1 Cu at 2.76 Å [CuO₄ square, angles 84 to 96°; 1 more O at 2.88 Å]", "B1 and B2": "3 O at 1.36 to 1.41 Å", "O1": "1 B at 1.36 Å, 2 Cu at 1.98 and 2.63 Å and 1 Bi at 2.52 Å", "O2": "1 B at 1.36 Å and 2 Cu at 1.89 and 1.95 Å", "O3": "4 Cu (2 at 1.93 to 1.95 and 2 at 2.61 to 2.68 Å) and 1 Bi at 2.15 Å", "O4": "2 B at 1.40 and 1.41 Å (129° apart)", "O5": "1 B at 1.36 Å and 3 Cu (1 at 1.93, 1 at 1.95 and 1 at 2.67 Å)", "O6": "2 Cu at 1.93 and 1.96 Å (115° apart) and 2 Bi at 2.24 and 2.25 Å", "O7": "1 B at 1.37 Å, 1 Cu at 2.03 Å (B–O–Cu 118°) and 2 Bi at 2.52 and 2.62 Å"}, "shortest_distances_of_other_pairs_Å": {"Cu–B": 2.86, "Bi–Cu": 3.14, "Bi–Bi": 3.5}, "lowest_mixture_of_other_formulas": [{"formula": "Bi3B5O12", "space_group": "Pnma", "share_of_atoms": 0.533, "formation_energy_eV_per_atom": -2.239, "structure_is_from": "the Materials Project"}, {"formula": "CuO", "space_group": "C2/c", "share_of_atoms": 0.373, "formation_energy_eV_per_atom": -0.813, "structure_is_from": "the Materials Project"}, {"formula": "CuB2O4", "space_group": "I-42d", "share_of_atoms": 0.093, "formation_energy_eV_per_atom": -2.182, "structure_is_from": "the Materials Project"}], "energy_above_that_mixture_meV_per_atom": 13}, "notes_on_the_results": {"notes": ["Through its 6 O, Bi shares edges with 2 Bi and 6 Cu, and corners with 3 B. Through its 5 to 6 O, each Cu shares edges with 0 to 4 Bi and 2 to 4 Cu, and corners with 2 to 6 Cu (Cu–O–Cu 96 to 154°) and 2 to 6 B. Through its 3 O, B1 shares corners with 1 Bi, 4 Cu and 1 B (B–O–B 129°). Through its 3 O, B2 shares corners with 2 Bi, 4 Cu and 1 B (B–O–B 129°).", "The formation energy is relative to rhombohedral Bi, Cu's fitted energy, α-rhombohedral B and O₂'s fitted energy.", "The magnetic order is undecided, since the lowest states are too close to rank with confidence.", "Occupations of the d shells' natural orbitals, out of 1 for each spin, with U = 3 eV on Cu: Cu1, majority 1.00 × 3, 0.99, 0.98 and minority 1.00 × 3, 0.98, 0.32; Cu2, majority 1.00 × 3, 0.99, 0.98 and minority 1.00 × 3, 0.98, 0.35; Cu3, majority 1.00 × 3, 0.99 × 2 and minority 1.00 × 3, 0.98, 0.32; Cu4, majority 1.00 × 3, 0.99, 0.98 and minority 1.00 × 3, 0.98, 0.34.", "The electrons with a U may settle in several states, and this is the lowest that a search found in this cell.", "The band gap is indirect, from a point near k = (0.35, 0.1, −0.35) to Γ. Both edges of the gap belong to the minority spin. The least direct gap within one spin lies at the zone-boundary point k = (0.5, 0, 0.5). Here k is in the reciprocal axes of the conventional cell."]}, "run_times": {"relaxation_and_ground_state": ["The learned potential PET-MAD, first guess at the structure, which DFT may not use (25 atoms): 15 s on 4 vCPUs (AMD EPYC).", "r²SCAN+U single point, 30 runs: from 7 s (25 atoms, 42 k-points, light settings) to 84 s (50 atoms, 72 k-points, spin-polarised) on 16 vCPUs (AMD EPYC), summing to 10 min.", "r²SCAN+U search for the lowest filling of the orbitals, 2 runs (25 atoms, 12 k-points, spin-polarised, light settings): 30 to 57 s each on 4 vCPUs (AMD EPYC).", "r²SCAN+U relaxation, 3 runs (spin-polarised): from 28 s (25 atoms, 42 k-points, 5 steps) to 2.0 min (50 atoms, 72 k-points, 6 steps) on 16 vCPUs (AMD EPYC), summing to 3.0 min.", "r²SCAN+U single point with band energies, 3 runs (25 atoms, spin-polarised): from 14 s (20 k-points, bands at 14 k-points) to 52 s (144 k-points, bands at 102 k-points) on 16 vCPUs (AMD EPYC), summing to 1.9 min.", "r²SCAN+U+SOC single point with band energies (25 atoms, 20 k-points, bands at 14 k-points): 32 s on 16 vCPUs (AMD EPYC).", "Together these used 4.3 vCPU-hours."]}}